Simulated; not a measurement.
{"formula": "FeNi3Zn", "space_group": "C2/m", "property": "Bader charges", "method": {"name": "r²SCAN, with Bader's analysis of the density", "program": "our DFT code", "known_error": "In our tests on over 100 crystals, our DFT code's and VASP's mean charges of an element differed by 0.01 e in the median, and by about 0.3 e at most, in perchlorates, where our DFT code's match a calculation with all the electrons."}, "notes": ["Sites are numbered by element in the order of the structure's list, and are given only where an element's atoms differ by 0.05 e or more.", "A Bader charge is not an oxidation state: in a salt it's usually smaller, and in an alloy it also counts how the atoms share the space.", "Our own script averages the atoms' charges, and gives any maximum of the density on a bond between two like atoms of a non-metal or metalloid to those atoms.", "Electrons between the atoms, as in an electride, count as an atom's unless the density has a maximum there.", "The remaining notes are on the crystal's structure and ground state.", "r²SCAN puts the magnetic metals Cr, Fe and Co too low in energy beside many of their compounds, so one that has been made can seem unstable, most of all where that element is among its competing phases.", "r²SCAN can give a metal moments that are too large, or that the real one lacks, and can choose the wrong order."], "structure": {"cell": {"a": 12.582, "b": 3.612, "c": 4.994, "beta": 98.17}, "sites": [["Fe", "4i", 0.099, 0, 0.038], ["Ni", "4i", 0.0975, 0, 0.5442], ["Ni", "4i", 0.3016, 0, 0.1493], ["Ni", "4i", 0.4996, 0, 0.254], ["Zn", "4i", 0.2999, 0, 0.6514]], "relaxed_in": "r²SCAN", "starting_structure": "a calculated one from the Alexandria database"}, "values": {"mean_charges_e": {"Fe": 0.41, "Ni": -0.2, "Zn": 0.2}, "charges_of_unlike_sites_e": {"Ni1": -0.18, "Ni2": -0.24, "Ni3": -0.19}, "mean_basin_volumes_Å3": {"Fe": 10.7, "Ni": 11.5, "Zn": 11.0}}, "ground_state": {"method": "r²SCAN", "program": "our DFT code", "energy_above_hull_meV_per_atom": 65, "magnetic_order": "ferromagnetic"}, "run_times": {"this_property": ["Our DFT code, r²SCAN single point with Bader charges (10 atoms, 768 k-points, spin-polarised): 2.2 min on 16 vCPUs (Intel Xeon)."]}}